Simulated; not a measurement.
{"material": "amorphous Al₀.₈In₀.₂O₁.₅ on 4H-SiC", "family": "amorphous insulators on GaN and silicon carbide", "design": {"channel": "4H-SiC", "host": "Al", "guest": "In", "share": 0.2, "nitrogen": 0}, "what": "band alignment of amorphous Al₀.₈In₀.₂O₁.₅ on 4H-SiC(0001)", "method": "The line-up is the mean of 10 stacks in r²SCAN, and the insulator's edges are the median of 6 vibrating cells in dielectric-dependent PBE0. All were quenched with the learned potential PET-MAD. The channel's edges are HSE06's, with spin–orbit coupling. The code is our DFT code, but for the channel's lattice and spin–orbit shift and the permittivity, which are VASP's. The interfaces are abrupt, with no interlayer. A stack has a gap if r²SCAN gives it over 0.3 eV at its one k-point. The others are averaged in, and the barriers are unsound if they are the majority. VASP is version 6.6.1, in our patched build r9 for the channel, and our patched build r10 for the permittivity. Stacks and cells of the glass are tested by their structures, with limits of our own, and those that fail are left out of the means. A stack fails if no chain of bonds leads through its insulator, if it holds a molecule of N₂, or if it partly crystallised. A cell of the glass fails for either of the last two reasons, and also counts as partly crystallised if neighbouring cations' bond-order vectors q₆ overlap by over 0.5 on average. One with a bond between two anions is also run in r²SCAN on 2×2×2 k-points, and fails unless it has a gap of at least 0.5 eV there. Any that fail several tests are counted under only one. The method's own check against measurements was made without these tests. PET-MAD gives forces in two ways, as the gradient of its energy and by a quicker direct prediction, which needn't agree with it. The glass alone was quenched with the gradient. The stacks, and the glasses in the method's own check against measurements, were quenched with the direct forces. On average, the middles of the stacks' films are 89% as dense as the glass. The optical permittivity is from r²SCAN in VASP.", "check_against_measurements": {"summary": "Barriers for holes were compared with 18 photoemission values from three groups, mostly of simple oxides on GaN. A change of insulator within one group's values was 0.63 eV off, against 1.03 eV for predicting no change, but among the metal oxides alone it was hardly better than predicting no change. Barriers for electrons failed the same check (1.6 eV off, no better than no change), and oxynitrides, the interface's own dipole and the other properties are unchecked.", "properties": {"barrier for holes": {"bar": "missed, with an error in a change of 0.63 eV, where 0.5 was allowed and predicting no change gives 1.03", "least_change_taken_as_resolved": "0.65 eV"}}, "failed": {"barrier for electrons": "an error in a change of 1.63 eV, against a bar of 0.50 and 1.60 for predicting no change"}}, "known_limit": "Against 12 measured cases on GaN and SiC, ten of this method's conduction edges were within about 0.8 eV, as often high as low. MgO's was about 3 eV too low, and that of an oxide of Al and Ti 1.5 eV too high. So a change in the barrier for electrons between insulators was no better than predicting none.", "caveats": ["By our own rule, a cell is partly crystallised if its cations' strongest Bragg peak is over half a perfect crystal's. Glassy ones have 0.15 to 0.4 of it, and some lie between.", "The hybrid's gaps of these glasses can miss those of real films by about 2 eV either way. Silica's is 9.9 eV against a measured 8.9 (Afanas'ev and Stesmans, 2000), and MgO's barriers on GaN are 2.3 eV for holes and 0.1 for electrons, against a measured 1.2 and 2.8 (Supardan and colleagues, 2019)."], "against_photoemission": "This very pair wasn't compared. In the check's Al₂O₃ on 4H-SiC, the insulator's conduction edge over the channel's valence edge is 0.82 eV below one group's measured value, and the barrier for holes is 0.71 eV above one group's measured value. This design may miss by another amount.", "percent_of_stacks_with_a_gap": 80.0, "channel_gap_ev": 3.137, "values": {"electron_barrier_ev": -0.47, "hole_barrier_ev": 2.839, "insulator_gap_ev": 5.506, "density_g_cm3": 3.86, "optical_permittivity": 2.998}, "standard_errors_of_sampling": {"electron_barrier_ev": 0.151, "hole_barrier_ev": 0.122, "insulator_gap_ev": 0.155, "density_g_cm3": 0.043, "optical_permittivity": 0.025}, "tests_of_the_structures": {"stacks": {"calculated": 10, "passed": 10}, "cells_of_the_glass": {"calculated": 6, "passed": 6}}, "definitions": "The barrier for holes is the channel's valence edge less the insulator's, and that for electrons is the insulator's conduction edge less the channel's. By our own rule, the glass's valence edge passes over one filled level for every 20 anions, which in oxides usually puts it 0.2 to 0.7 eV under the highest, and with nitrogen can put it further. Its conduction edge passes over up to as many empty levels that are spread over fewer than ten atoms.", "run_times": ["r²SCAN and HSE06 on the channel's crystal in our DFT code (8 atoms): 8 s on 16 vCPUs (Intel Xeon).", "melt and quench of the insulator on the channel with PET-MAD, 10 runs (295 atoms): 730 to 3,241 s each on 16 vCPUs (AMD EPYC, Intel Xeon).", "r²SCAN relaxation of the stack in our DFT code, 10 runs (391 atoms): 128 to 475 s each on 16 vCPUs (AMD EPYC, Intel Xeon).", "melt, quench and vibrations of the glass with PET-MAD, on its energy's gradient, 6 runs (125 atoms): 5,043 to 5,332 s each on 4 vCPUs (AMD EPYC).", "r²SCAN relaxation of the glass in our DFT code, 6 runs (125 atoms): 75 to 488 s each on 16 vCPUs (AMD EPYC, Intel Xeon).", "levels of the glass in our DFT code, once with HSE06 and twice with dielectric-dependent PBE0, 6 runs (125 atoms): 154 to 450 s each on 16 vCPUs (AMD EPYC, Intel Xeon)."]}